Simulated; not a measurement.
{"material": "amorphous SiO₂/largely crystalline HfO₂ with an oxide layer of 75% Ra and 25% Ta", "family": "dipole layers between amorphous silica and largely crystalline hafnia", "design": {"dopant": "Ra", "codopant": "Ta", "share": 25}, "added_cations_1e14_per_cm2": {"Ra": 5.44, "Ta": 1.81}, "method": "Learned potentials made this structure. NEP89 quenched the two films, and PET-MAD relaxed them, and then, with every mass set to 25 u, melted the middle of the stack at 5000 K, held it at 3200 K for 4.5 ps, cooled it to 1400 K in 9 ps and then to 100 K, and relaxed it. r²SCAN at 500 eV (PAW, Γ point, dipole correction) then relaxed it for up to 12 steps, towards 0.12 eV/Å. Atoms tagged 0 stayed where the potentials put them, and those tagged 2 moved as one body. The undoped stacks' and crystalline oxides' values were calculated beforehand in the DFT code, with the same PAW files. A threshold shift is the vacuum step of a blank, which is the same stack with a layer of HfO₂, less this stack's.", "check_against_measurements": "This method missed its check: for six elements, differences between mean shifts were 0.32 V off, where 0.25 was allowed and predicting no change gives 0.44. That supports a large change's direction, and not its size. The other quantities are unchecked. No measured shift was compared for Ra.", "limits": "There is no silicon channel, gate metal or fixed charge, and the layer was put at the interface by hand. The potentials have no explicit long-range electrostatics. PET-MAD's energies favour large dipoles more than r²SCAN's do, so it probably exaggerates differences between layers. The slab's free faces can set its gap. The melt's height is fixed by an assumed volume for each oxide, which the added thickness mostly repeats.", "note": "This is one small glass. Its step scatters from glass to glass by 0.6 to 1.2 V, depending on the layer, so only the mean of many is a prediction. A state's shares are as the DFT code divides it among the atoms, and another division would give other shares.", "zero_of_the_shifts": "The blank only adds HfO₂ to HfO₂, which should shift nothing, yet its vacuum step lies 0.26 ± 0.05 V from that of the stack with no layer, for an unknown cause. So the zero of these shifts is unsure by about that much, and those from the blank were mostly more negative than the measured ones.", "threshold_shift_of_all_cells_V": {"mean": -0.951, "standard_error": 0.089, "cells": 128, "mean_from_the_stack_with_no_layer": -0.686}, "r2SCAN": {"vacuum_step_hafnia_less_silica_eV": -0.621, "slab_gap_eV": 3.565, "highest_filled_state_shares": {"O": 0.95, "Si": 0.0, "Hf": 0.05, "Ta": 0.0, "Ra": 0.0}, "lowest_empty_state_shares": {"O": 0.58, "Si": 0.05, "Hf": 0.01, "Ta": 0.07, "Ra": 0.28}, "threshold_shift_V": -0.524, "largest_force_left_eV_per_angstrom": 0.073, "dopants": {"Ra": {"effective_coordination_number": 5.05, "oxygen_bond_angstrom": 2.747, "share_of_its_oxygens_on_Si": 0.25, "share_of_its_oxygens_on_Hf": 0.62}, "Ta": {"effective_coordination_number": 4.02, "oxygen_bond_angstrom": 1.87, "share_of_its_oxygens_on_Si": 0.33, "share_of_its_oxygens_on_Hf": 0.33}}, "Si_O_Si_bridges": 45, "oxygens_on_one_Si": 6, "O_O_bonds": 0}, "structure_from_the_learned_potentials": {"cell_angstrom": [10.5, 10.5, 30.0], "elements": "O O O O O O O O O Si O O Si Si O Si Si Si O O O O O O O Si O O O O O Si O O O O O O O O O O Si Si Si O Si O O O Si O O O Si Si O O Si Si Si O Si O Si Si O O Si O Si Si O Hf O O Hf Hf Hf O O Hf Hf O O O O Hf O O O O Hf Hf Hf Hf Hf O O O O Hf Hf O O O Hf O Hf O O O Hf Hf O O Hf O O Hf O Hf O O O Hf Hf O O O O O O Hf O O O O O O O O O O O O Ta Ra O O Ra O Ra O Ra O Ta Ra O Ra O O O", "tags": "0110111011010100010100100010011100100001110011011111110100010000010011112111221212211112112211111122211222221222112122222212122111112212221211111111111111111111111", "positions_angstrom": [[2.528, 2.356, 7.797], [2.535, 9.637, 9.94], [0.011, 0.311, 10.764], [9.384, 2.866, 5.524], [6.815, 2.224, 10.466], [10.265, 3.499, 11.665], [1.316, 9.492, 12.786], [5.701, 1.542, 8.182], [4.302, 1.303, 10.432], [1.846, 8.165, 9.812], [9.777, 0.232, 5.794], [0.224, 6.062, 11.98], [1.121, 2.605, 8.571], [0.489, 0.37, 12.357], [4.651, 5.591, 5.254], [5.046, 5.304, 8.409], [5.757, 1.38, 6.57], [9.789, 9.607, 9.866], [10.267, 6.33, 7.61], [9.784, 0.48, 13.397], [6.161, 8.542, 7.912], [0.676, 4.146, 8.414], [7.098, 5.6, 14.673], [8.3, 8.687, 6.242], [2.06, 7.514, 8.395], [2.782, 2.344, 6.178], [9.001, 0.409, 18.983], [6.246, 7.569, 5.469], [6.214, 5.723, 7.377], [8.485, 9.365, 10.766], [0.267, 8.334, 10.073], [9.642, 4.98, 11.42], [2.756, 3.814, 5.49], [6.211, 10.37, 6.095], [3.276, 8.945, 14.544], [10.495, 1.789, 7.73], [9.468, 9.701, 8.248], [2.093, 6.323, 6.085], [4.251, 1.66, 5.956], [5.089, 9.382, 9.909], [1.561, 2.461, 10.109], [6.712, 7.649, 10.704], [6.706, 8.83, 6.415], [8.045, 3.649, 6.111], [3.932, 10.212, 10.598], [2.404, 6.957, 10.748], [3.29, 5.213, 6.073], [7.032, 9.893, 17.132], [2.2, 4.434, 11.957], [4.876, 6.66, 9.297], [1.85, 6.066, 11.969], [5.223, 3.926, 9.325], [3.807, 9.529, 12.116], [10.114, 4.586, 17.035], [1.117, 7.121, 7.124], [2.734, 8.727, 13.023], [1.428, 1.684, 5.53], [7.371, 4.934, 5.282], [9.78, 4.975, 8.376], [1.337, 3.046, 11.58], [6.162, 5.963, 5.772], [6.855, 2.518, 6.134], [9.676, 9.382, 6.678], [8.59, 4.231, 7.551], [10.389, 1.69, 6.098], [5.764, 8.02, 9.403], [3.717, 4.89, 7.603], [0.492, 8.458, 6.432], [7.477, 8.602, 11.796], [9.263, 5.258, 9.891], [5.507, 2.296, 9.599], [8.247, 6.084, 13.629], [3.536, 9.097, 24.746], [3.504, 4.405, 19.183], [0.031, 2.825, 20.844], [5.369, 5.672, 19.131], [1.787, 2.696, 24.315], [1.788, 7.945, 24.313], [10.444, 4.343, 19.482], [7.039, 6.656, 24.682], [1.75, 8.346, 19.036], [3.536, 5.281, 23.215], [5.288, 7.944, 24.314], [0.795, 9.689, 16.255], [7.102, 4.624, 17.224], [8.903, 8.383, 18.946], [7.03, 5.574, 21.087], [0.041, 0.032, 23.214], [1.736, 0.386, 19.025], [3.509, 2.839, 20.671], [0.035, 3.847, 24.739], [5.286, 9.412, 22.926], [1.796, 1.739, 20.582], [5.259, 1.745, 20.6], [5.339, 7.014, 20.645], [0.066, 9.537, 19.5], [7.064, 4.346, 19.427], [7.088, 8.109, 20.747], [0.038, 6.657, 24.682], [3.539, 1.407, 24.688], [1.788, 4.161, 22.924], [7.127, 9.575, 19.145], [3.551, 9.526, 19.409], [8.79, 9.416, 22.922], [1.79, 1.434, 22.734], [8.791, 6.686, 22.727], [8.787, 2.694, 24.308], [0.038, 9.099, 24.739], [8.768, 1.682, 20.575], [7.035, 3.845, 24.735], [5.284, 1.432, 22.728], [7.039, 1.406, 24.679], [8.782, 7.014, 20.63], [1.793, 6.963, 20.651], [5.287, 6.684, 22.73], [5.305, 3.156, 18.935], [5.286, 2.695, 24.309], [8.787, 4.164, 22.92], [8.793, 1.436, 22.726], [0.037, 5.28, 23.213], [1.79, 6.683, 22.73], [7.038, 0.029, 23.213], [0.05, 0.297, 21.079], [3.538, 3.848, 24.741], [3.477, 5.036, 17.237], [7.036, 5.281, 23.213], [3.538, 0.03, 23.219], [0.037, 5.558, 21.103], [1.666, 3.162, 18.903], [3.549, 8.096, 20.846], [3.49, 5.563, 20.948], [3.506, 0.314, 21.041], [1.79, 9.409, 22.922], [8.789, 7.947, 24.31], [7.084, 0.312, 20.902], [3.537, 6.656, 24.685], [0.038, 1.406, 24.685], [5.285, 4.162, 22.919], [3.62, 9.255, 17.28], [7.038, 9.097, 24.739], [7.016, 2.844, 20.821], [5.188, 0.438, 19.047], [8.774, 5.625, 19.188], [0.04, 8.098, 20.926], [5.322, 8.385, 19.036], [8.361, 5.002, 12.411], [2.596, 9.985, 15.974], [5.691, 1.688, 16.79], [6.885, 9.682, 12.798], [2.935, 1.265, 15.893], [1.396, 6.498, 16.673], [8.475, 2.91, 15.39], [5.37, 6.728, 16.738], [8.776, 3.094, 19.007], [8.704, 9.302, 15.201], [1.597, 5.66, 19.101], [8.508, 4.608, 16.008], [0.413, 2.011, 16.843], [2.457, 7.065, 13.157], [7.553, 1.75, 12.622], [1.476, 1.719, 12.527], [8.198, 7.536, 12.909], [9.467, 5.976, 14.74]]}, "structure_after_r2SCAN": {"cell_angstrom": [10.5, 10.5, 30.0], "elements": "O O O O O O O O O Si O O Si Si O Si Si Si O O O O O O O Si O O O O O Si O O O O O O O O O O Si Si Si O Si O O O Si O O O Si Si O O Si Si Si O Si O Si Si O O Si O Si Si O Hf O O Hf Hf Hf O O Hf Hf O O O O Hf O O O O Hf Hf Hf Hf Hf O O O O Hf Hf O O O Hf O Hf O O O Hf Hf O O Hf O O Hf O Hf O O O Hf Hf O O O O O O Hf O O O O O O O O O O O O Ta Ra O O Ra O Ra O Ra O Ta Ra O Ra O O O", "tags": "0110111011010100010100100010011100100001110011011111110100010000010011112111221212211112112211111122211222221222112122222212122111112212221211111111111111111111111", "positions_angstrom": [[2.528, 2.356, 7.797], [2.34, 9.739, 9.883], [-0.072, 0.385, 10.733], [9.384, 2.866, 5.524], [6.701, 2.204, 10.528], [10.157, 3.638, 11.67], [1.164, 9.626, 12.766], [5.701, 1.542, 8.182], [4.179, 1.344, 10.34], [1.751, 8.224, 9.784], [9.777, 0.232, 5.794], [0.143, 6.207, 11.957], [1.121, 2.605, 8.571], [0.346, 0.5, 12.332], [4.651, 5.591, 5.254], [5.046, 5.304, 8.409], [5.757, 1.38, 6.57], [9.723, 9.665, 9.867], [10.267, 6.33, 7.61], [9.636, 0.657, 13.346], [6.161, 8.542, 7.912], [0.676, 4.146, 8.414], [6.903, 6.029, 14.539], [8.3, 8.687, 6.242], [2.06, 7.514, 8.395], [2.782, 2.344, 6.178], [8.703, 0.976, 18.825], [6.246, 7.569, 5.469], [6.214, 5.723, 7.377], [8.355, 9.494, 10.656], [0.172, 8.358, 10.066], [9.556, 5.131, 11.413], [2.756, 3.814, 5.49], [6.211, 10.37, 6.095], [3.062, 9.171, 14.532], [10.495, 1.789, 7.73], [9.468, 9.701, 8.248], [2.093, 6.323, 6.085], [4.251, 1.66, 5.956], [4.804, 9.392, 9.711], [1.497, 2.535, 10.127], [6.513, 7.871, 10.752], [6.706, 8.83, 6.415], [8.045, 3.649, 6.111], [3.768, 10.275, 10.516], [2.35, 7.067, 10.759], [3.29, 5.213, 6.073], [6.69, 10.332, 16.976], [2.096, 4.553, 11.961], [4.864, 6.655, 9.286], [1.764, 6.193, 11.975], [5.209, 3.928, 9.304], [3.657, 9.602, 12.039], [9.8, 5.022, 16.971], [1.117, 7.121, 7.124], [2.583, 8.872, 13.013], [1.428, 1.684, 5.53], [7.371, 4.934, 5.282], [9.78, 4.975, 8.376], [1.229, 3.161, 11.583], [6.162, 5.963, 5.772], [6.855, 2.518, 6.134], [9.676, 9.382, 6.678], [8.59, 4.231, 7.551], [10.389, 1.69, 6.098], [5.645, 8.079, 9.385], [3.717, 4.89, 7.603], [0.492, 8.458, 6.432], [7.336, 8.876, 11.755], [9.222, 5.318, 9.857], [5.448, 2.291, 9.599], [8.115, 6.408, 13.53], [3.209, 9.7, 24.585], [3.181, 4.966, 19.01], [-0.298, 3.404, 20.681], [5.031, 6.228, 18.987], [1.46, 3.299, 24.155], [1.46, 8.548, 24.152], [10.129, 4.904, 19.292], [6.712, 7.259, 24.521], [1.441, 8.902, 18.902], [3.209, 5.884, 23.054], [4.96, 8.547, 24.153], [0.469, 10.037, 16.184], [6.779, 5.204, 17.111], [8.586, 8.942, 18.802], [6.706, 6.158, 20.932], [-0.287, 0.634, 23.054], [1.408, 0.941, 18.886], [3.19, 3.42, 20.522], [-0.292, 4.45, 24.578], [4.959, 10.014, 22.765], [1.472, 2.324, 20.413], [4.939, 2.326, 20.43], [5.001, 7.576, 20.479], [-0.25, 10.082, 19.363], [6.72, 4.908, 19.273], [6.758, 8.682, 20.575], [-0.289, 7.26, 24.521], [3.211, 2.01, 24.527], [1.46, 4.764, 22.763], [6.781, 10.131, 18.988], [3.227, 10.095, 19.274], [8.462, 10.018, 22.761], [1.462, 2.037, 22.573], [8.463, 7.289, 22.567], [8.46, 3.297, 24.148], [-0.289, 9.702, 24.579], [8.442, 2.255, 20.417], [6.707, 4.448, 24.574], [4.957, 2.035, 22.567], [6.711, 2.008, 24.518], [8.458, 7.58, 20.463], [1.47, 7.516, 20.476], [4.96, 7.286, 22.569], [4.986, 3.692, 18.777], [4.958, 3.298, 24.148], [8.459, 4.767, 22.76], [8.466, 2.038, 22.565], [-0.291, 5.883, 23.053], [1.462, 7.286, 22.57], [6.71, 0.632, 23.052], [-0.277, 0.874, 20.926], [3.21, 4.451, 24.58], [3.198, 5.543, 17.082], [6.709, 5.884, 23.053], [3.21, 0.633, 23.058], [-0.285, 6.135, 20.93], [1.351, 3.692, 18.758], [3.221, 8.674, 20.709], [3.165, 6.147, 20.801], [3.186, 0.901, 20.885], [1.463, 10.012, 22.761], [8.461, 8.55, 24.149], [6.77, 0.892, 20.754], [3.21, 7.259, 24.525], [-0.29, 2.009, 24.524], [4.958, 4.765, 22.758], [3.309, 9.891, 17.153], [6.71, 9.7, 24.578], [6.685, 3.426, 20.686], [4.897, 0.984, 18.91], [8.445, 6.188, 19.033], [-0.282, 8.669, 20.786], [4.979, 8.931, 18.887], [8.253, 5.256, 12.362], [2.24, 10.402, 15.789], [5.216, 2.194, 16.63], [6.74, 9.967, 12.732], [2.507, 1.681, 15.622], [1.123, 6.913, 16.437], [8.113, 3.321, 15.366], [5.057, 7.357, 16.596], [8.432, 3.65, 18.87], [8.417, 9.555, 15.163], [1.294, 6.207, 18.93], [8.2, 5.04, 15.948], [-0.075, 2.341, 16.85], [2.318, 7.202, 13.172], [7.514, 2.103, 12.751], [1.349, 1.834, 12.514], [8.132, 7.844, 12.81], [9.297, 6.324, 14.673]]}, "run_times": ["melt and quench of 2 cells with the learned potential PET-MAD, 64 runs (163 atoms): 2,093 to 5,482 s each on 4 vCPUs (AMD EPYC, Intel Xeon).", "r²SCAN relaxation, 128 runs (163 atoms): 359 to 2,235 s each on 16 vCPUs (AMD EPYC, Intel Xeon).", "HSE06 single point, 4 runs (163 atoms): 521 to 1,198 s each on 16 vCPUs (AMD EPYC, Intel Xeon)."]}